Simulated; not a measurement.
{"formula": "LaSe", "space_group": "Fm-3m", "property": "relaxed structure and ground state", "method": {"name": "B3LYP", "program": "dft", "in_general": "The crystal is relaxed with density functional theory in a plane-wave PAW code, using B3LYP, a hybrid functional that was fitted to molecules, with a fifth of exact exchange, with spin. DFT starts from a learned potential's guess (PET-MAD or PET-OMat) where that lies near the starting structure, and from the starting structure too where the guess goes far. A few collinear magnetic orders are tried wherever a moment survives, and the relaxation keeps the starting symmetry unless such an order lowers it. All this is at 0 K, for perfectly ordered crystals, without zero-point energy, spin–orbit coupling, a Hubbard U or long-range dispersion forces. Here r²SCAN relaxes each crystal first and searches its magnetic orders. B3LYP then relaxes it again on a coarser k-mesh, and its energy is corrected to the usual mesh by the change that r²SCAN shows between the two. In HSE06, where we tested it, that leaves an error of about 2 meV per atom in an insulator, and up to 20 in a metal. Where both functionals give a crystal no moments and a gap of over 0.15 eV, and r²SCAN shows that the coarser mesh displaces its structure, that is corrected in the same way."}, "notes": ["B3LYP began from r²SCAN's result, and ran on a coarser k-mesh. Its energy is corrected to the usual mesh by the change that r²SCAN shows between the two, which in a metal leaves it uncertain by 5 to 20 meV per atom."], "values": {"volume_Å3_per_atom": 29.41, "density_g_per_cm3": 6.15, "formation_energy_eV_per_atom": -2.168, "band_gap_eV": 0.0, "magnetic_order": "none"}, "structure": {"cell": {"a": 6.173}, "sites": [["La", "4a", 0, 0, 0], ["Se", "4b", 0.5, 0.5, 0.5]], "relaxed_in": "B3LYP", "starting_structure": "a measured one from the Crystallography Open Database", "before_relaxation": {"space_group": "Fm-3m", "cell": {"a": 6.044}, "sites": [["La", "4a", 0, 0, 0], ["Se", "4b", 0.5, 0.5, 0.5]]}}, "measured": ["Measured at an unlisted temperature: a = 6.044 Å (Inorganic Materials (USSR) 5, 217, 1969; COD 1539378). The relaxed volume is 6.5% larger."], "notes_on_the_results": {"notes": ["Relaxed LaSe: space group Fm-3m, 2 atoms in the primitive cell, 29.41 Å³ per atom, 6.15 g/cm³", "Neighbours: La has 6 Se at 3.09 Å [LaSe₆ octahedron]. Se has 6 La at 3.09 Å.", "Formation energy: −2.168 eV per atom, from double hcp La (space group P6_3/mmc) and trigonal Se (space group P3_121).", "Magnetism: no moments. No lower state with moments came from a search in r²SCAN. B3LYP wasn't started with opposed spins, with which it often opens a gap in a salt whose d levels are partly filled. So such a state may lie lower.", "r²SCAN had relaxed the crystal to 28.46 Å³ per atom.", "Band gap (B3LYP): none, so it is a metal."]}, "run_times": {"this_calculation": ["r²SCAN single point, 6 runs (2 atoms): from 2 s (9×9×9 k-mesh) to 5 s (1,024 k-points, spin-polarised, light settings) on 4 vCPUs, summing to 22 s.", "r²SCAN relaxation, 2 runs (2 atoms, 4 steps): 10 s (12×12×12 k-mesh) and 11 s (16×16×16 k-mesh) on 4 vCPUs.", "r²SCAN+U single point, 10 runs: from 3 s (2 atoms, 1,024 k-points, light settings) to 51 s (4 atoms, 512 k-points, spin-polarised, light settings) on 4 vCPUs (Intel Xeon), summing to 3.0 min.", "B3LYP relaxation (2 atoms, 9×9×9 k-mesh, 5 steps): 80 s on 16 vCPUs (AMD EPYC).", "Together these used 36 vCPU-minutes."]}}